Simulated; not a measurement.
{"subject": "Diffusion of one Cr adatom on Ir(100)", "series": ["Adatoms on Ir(100), in which the adatom changes", "Cr adatoms on metals' fcc (100) faces, in which the substrate's metal changes"], "substrate": "The cell has Ir₈₀ and one adatom, in 10.84 × 10.84 Å at 90°, and is 23.2 Å high. It was cut from the fcc crystal (a = 3.834 Å in r²SCAN+rVV10), with close-packed rows along x, and its lowest 32 atoms are held. The clean slab was relaxed in each semilocal method, also from one random shake, which found nothing lower by over 0.02 eV. No other reconstruction was tried, whatever the real face does.", "method": {"r²SCAN+rVV10": "Plane-wave PAW in the DFT code, with a cutoff of 570 eV (the middle of a smooth one), 3 × 3 k-points centred on Γ, Gaussian smearing of 0.15 eV extrapolated to zero, and a dipole correction. Spin is collinear, with a free moment. Each site and saddle is converged to 0.03 eV/Å on DFT's own forces, and each saddle's DFT curvature along its path is negative or nearly zero, unless a doubt says otherwise. Forces had an SCF tolerance of 1e-6 eV an atom, which is looser than the default. Each energy had the default, and the program's search for lower electronic states.", "PBEsol": "Converged in the same way at its own lattice constant (-0.1%), with a cutoff of 420 eV. Its points began at r²SCAN+rVV10's, and it had no search of its own for other sites or paths.", "RPBE": "Converged in the same way at its own lattice constant (+1.4%), with a cutoff of 420 eV. Its points began at r²SCAN+rVV10's, and it had no search of its own for other sites or paths.", "search": "The learned potential PET-OMat-S v1.0.0, corrected to this case's 22 r²SCAN+rVV10 points, proposed the structures. From 5 unlike places it found 2 sites and traced 1 path between sites, and 2 exchanges with one surface atom, of which DFT followed the lowest if it came within about 0.6 eV of the hops. Every energy here is DFT's, but which sites a saddle joins, and the stability of each point in other directions, rest on that corrected potential. An exchange that DFT didn't follow can still end far below the adatom's lowest site.", "left_out": "The energies have no zero-point or thermal part, and no spin–orbit coupling. The cell is neutral, and the surface has no defects but those named."}, "known_errors": ["Against 87 measured barriers on flat faces, mostly of metals, r²SCAN+rVV10's median error is 26% (0.08 eV), more often too high than too low, which misses our mark of 20%. Between cases that share an adatom or a substrate and differ by over 0.1 eV, it has the right order in 169 of 186 pairs, with a mean error of 47% of the mean difference. The measurements have errors too, and those of different laboratories sometimes differ severalfold. On the 67 that all three have, the median errors are 25% in r²SCAN+rVV10, 26% in PBEsol and 19% in RPBE.", "Against 26 measured adsorption energies of metal atoms, nearly all on metals, r²SCAN+rVV10's median error is 26% (0.53 eV; always guessing the measured median gives 15%), and it binds too strongly in 21. That misses our mark of 10%.", "A harder search from other starts, begun on another potential, was made for 24 random cases of this sort. It changed none of 31 barriers by over 0.03 eV, and 2 more had a value in only one of the searches. Rearranged structures are only met by chance, and it met one over 0.1 eV below the usual search's lowest in 1 of those cases. In one its lowest site was 1.6 eV (20%) higher.", "In 15 random cases on flat metals, two more layers with a finer k-mesh and more vacuum changed barriers by a mean of 0.01 eV (2% of their mean size) and at most 0.03 eV, and adsorption energies by a mean of 0.04 eV (1% or less of their mean size) and at most 0.14 eV. In 1 case the larger cell gave no barrier. In one more the two cells' lowest sites were unlike structures, 2.8 eV apart.", "In 11 random cases on flat metals, a wider cell changed barriers by a mean of 0.01 eV (3% of their mean size) and at most 0.07 eV, and adsorption energies by a mean of 0.04 eV (1% of their mean size) and at most 0.11 eV. In one more the two cells' lowest sites were unlike structures, 1.1 eV apart."], "meanings": "An adsorption energy is from the clean slab and the free atom, and is negative where the atom binds. A barrier for hopping is the highest saddle on the lowest route that was found from the adatom's lowest site to a copy of it, less that site's energy. A structure counts as rearranged, and not as a site, if an atom of the slab has left its place, or if the adatom lies over 2 Å below where it would touch the slab from above (by covalent radii).", "energies_eV": {"barrier for hopping, in the easiest direction": {"r²SCAN+rVV10": 0.774, "PBEsol": 0.886, "RPBE": 0.745}, "adsorption energy": {"r²SCAN+rVV10": -4.311, "PBEsol": -4.667, "RPBE": -3.744}}, "agreement_between_methods": ["The barrier for hopping spans 0.141 eV among these 3 methods, or 18% of their mean size.", "The adsorption energy spans 0.923 eV among these 3 methods, or 22% of their mean size.", "They agree on the sign of each energy that more than one of them gives."], "rates_per_second": {"about": "At 25, 100, 250 and 400 °C, for crossing one copy of that saddle from the site that its barrier counts from, by transition-state theory with no tunnelling or recrossing. Every method takes r²SCAN+rVV10's prefactors, which treat the adatom alone, on a held slab, as a quantum harmonic oscillator. The prefactors haven't been checked against measurements, and an error of 0.1 eV in a barrier changes a rate 49-fold at 25 °C and 5.6-fold at 400 °C.", "hopping, in the easiest direction": {"prefactor": "4.4e12, 4.4e12, 4.4e12, 4.4e12 (from vibrations of 4.0, 4.0 and 5.8 THz at the site, and 3.6 and 5.9 THz across the saddle)", "r²SCAN+rVV10": "3.7e-1, 1.5e2, 1.5e5, 7.0e6", "PBEsol": "4.7e-3, 4.8e0, 1.3e4, 1.0e6", "RPBE": "1.1e0, 3.8e2, 2.9e5, 1.2e7", "fastest_over_slowest": "2.4e2, 80, 23, 11"}}, "routes_in_r²SCAN+rVV10": {"barrier for hopping, in the easiest direction": "Routes of this height span the whole plane. On the corrected potential one of them has 1 move, of 2.7 Å, and advances by (0.0, 2.7) Å."}, "sites_and_saddles_in_r²SCAN+rVV10": {"lowest site": {"place": "a fourfold hollow", "nearest_neighbours_A": "4 Ir at 2.58", "height_over_the_clean_slab's_outermost_atom_A": 1.75, "most_displaced_atom_of_the_slab": "Ir, by 0.03 Å", "adatom's_Bader_charge_e": 0.89, "adatom's_Hirshfeld_moment_muB": 3.65, "cell's_moment_muB": 3.31, "change_in_the_work_function_eV": -0.68, "atoms_around_the_adatom_A": "Cr 0.00 0.00 0.00; Ir 1.36 -1.36 -1.72; Ir -1.36 -1.36 -1.72; Ir 1.36 1.36 -1.72; Ir -1.36 1.36 -1.72; Ir 0.00 0.00 -3.55"}, "saddle of the hop": {"energy_over_the_lowest_site_eV": 0.774, "place": "a bridge", "nearest_neighbours_A": "2 Ir at 2.47", "height_over_the_clean_slab's_outermost_atom_A": 2.05, "most_displaced_atom_of_the_slab": "Ir, by 0.03 Å", "adatom's_Bader_charge_e": 0.8, "adatom's_Hirshfeld_moment_muB": 4.1, "cell's_moment_muB": 3.89, "change_in_the_work_function_eV": -0.88, "adatom's_rough_share_of_the_motion_along_the_path": 0.99, "atoms_around_the_adatom_A": "Cr 0.00 0.00 0.00; Ir 1.38 0.00 -2.05; Ir -1.38 0.00 -2.05; Ir -1.36 2.71 -2.04; Ir 1.36 2.71 -2.04; Ir -1.36 -2.71 -2.04; Ir 1.36 -2.71 -2.04; Ir 0.00 1.36 -3.85; Ir 0.00 -1.36 -3.85"}}, "clean_surface": {"work_function_eV": {"r²SCAN+rVV10": 5.73, "PBEsol": 5.68, "RPBE": 5.4}, "top_layer's_d_band_centre_from_the_Fermi_level_eV": {"r²SCAN+rVV10": {"Ir": -2.19}}}, "free_atom": {"moment_muB": {"r²SCAN+rVV10": 6.0, "PBEsol": 6.0, "RPBE": 6.0}}, "notes_on_the_results": {"doubts": ["The methods give the adatom unlike spins at its lowest site, with 3.6 μB in r²SCAN+rVV10, 2.6 μB in PBEsol and 3.3 μB in RPBE."]}, "run_times": ["r²SCAN+rVV10 relaxation of a bulk metal in the DFT code (1 atoms): 12 s on 8 vCPUs (AMD EPYC).", "r²SCAN+rVV10 relaxation of a clean slab (80 atoms): 676 s on 16 vCPUs (AMD EPYC).", "search for sites and paths on the learned potential PET-OMat-S v1.0.0 (81 atoms): 56 s on 8 vCPUs (Intel Xeon).", "r²SCAN+rVV10 single points that steer the search in the DFT code, 4 runs (81 atoms): 14 to 22 s each on one H100.", "search for sites and paths on the learned potential PET-OMat-S v1.0.0, corrected to the DFT points so far, 2 runs (81 atoms): 110 to 138 s each on 8 vCPUs (Intel Xeon).", "r²SCAN+rVV10 points that settle a minimum, and its search for lower states, in the DFT code (81 atoms): 136 s on one H100.", "r²SCAN+rVV10 points that settle a saddle, and its search for lower states, in the DFT code (81 atoms): 70 s on one H100.", "r²SCAN+rVV10 single point of a clean slab, with the search for lower states, in the DFT code (80 atoms): 773 s on 16 vCPUs (AMD EPYC).", "r²SCAN+rVV10 states of a free atom in the DFT code (1 atoms): 37 s on 8 vCPUs (AMD EPYC).", "r²SCAN+rVV10 single points for the adatom's vibrations in the DFT code, 2 runs (81 atoms): 51 to 69 s each on one H100.", "PBEsol relaxation of a bulk metal in the DFT code (1 atoms): 8 s on 8 vCPUs (AMD EPYC).", "PBEsol relaxation of a clean slab, 2 runs (80 atoms): 42 to 250 s each on 16 vCPUs (AMD EPYC).", "PBEsol single point of a clean slab, with the search for lower states, in the DFT code (80 atoms): 277 s on 16 vCPUs (AMD EPYC).", "PBEsol states of a free atom in the DFT code (1 atoms): 10 s on 8 vCPUs (AMD EPYC).", "PBEsol points that settle a minimum, and its search for lower states, in the DFT code (81 atoms): 77 s on one H100.", "PBEsol points that settle a saddle, and its search for lower states, in the DFT code (81 atoms): 61 s on one H100.", "RPBE relaxation of a bulk metal in the DFT code (1 atoms): 9 s on 8 vCPUs (AMD EPYC).", "RPBE relaxation of a clean slab, 2 runs (80 atoms): 30 to 284 s each on 16 vCPUs (AMD EPYC).", "RPBE single point of a clean slab, with the search for lower states, in the DFT code (80 atoms): 300 s on 16 vCPUs (AMD EPYC).", "RPBE states of a free atom in the DFT code (1 atoms): 10 s on 8 vCPUs (AMD EPYC).", "RPBE points that settle a minimum, and its search for lower states, in the DFT code (81 atoms): 79 s on one H100.", "RPBE points that settle a saddle, and its search for lower states, in the DFT code (81 atoms): 41 s on one H100."]}